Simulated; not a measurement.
{"formula": "Ba2PdO3", "space_group": "Immm", "property": "lattice thermal conductivity", "of": {"temperature_K": 300}, "method": {"name": "harmonic phonons by finite displacements in r²SCAN", "program": "Our DFT code for the forces and phonopy 4.13 for the interpolation, with our own scripts for the force constants and sums", "known_error": "In our tests of r²SCAN, 11 of 136 crystals with a measured structure had an imaginary mode, and in 7 crystals whose lowest mode was at 20i to 73i cm⁻¹, VASP's lay within 9 cm⁻¹ of it."}, "notes": ["Wavevectors q are in the reciprocal axes of the conventional cell."], "caution": "Some of these results are doubtful; see the notes after them.", "structure": {"cell": {"a": 3.847, "b": 4.102, "c": 13.313}, "sites": [["Ba", "4i", 0, 0, 0.3546], ["Pd", "2a", 0, 0, 0], ["O", "2d", 0.5, 0, 0.5], ["O", "4i", 0, 0, 0.1546]], "relaxed_in": "r²SCAN", "starting_structure": "a measured one from the Crystallography Open Database"}, "values": {"conductivity_W_per_m_K": null}, "ground_state": {"method": "r²SCAN", "program": "our DFT code", "energy_above_hull_meV_per_atom": 0, "magnetic_order": "none"}, "notes_on_the_results": {"notes": ["No conductivity was calculated, since the Boltzmann equation needs every phonon to be real.", "With so small a gap the electrons are smeared by 0.15 eV, as a metal's are, which can put some of them across it.", "There are imaginary modes at 1 of the 5 wavevectors that were calculated. The lowest calculated mode is 23i cm⁻¹ at q = (0, 1/2, 1/2). It has 62% of its kinetic energy on Ba and 38% on O, and moves the atoms mostly along a. O moves furthest. So the crystal would probably distort at 0 K, unless zero-point motion prevents it. Heat can make such a structure stable, which harmonic phonons can't show.", "The remaining notes are on the crystal's structure and ground state.", "In r²SCAN, a gap as narrow as this crystal's is often half the real one, or less."]}, "run_times": {"this_property": ["Our DFT code, r²SCAN single point (6 atoms, 960 k-points): 22 s on 4 vCPUs (AMD EPYC).", "Our DFT code, r²SCAN single point, 43 runs: from 12 s (6 atoms, 1,944 k-points) to 70 s (12 atoms, 972 k-points) on 16 vCPUs (AMD EPYC), summing to 26 min.", "phonopy, phonon spectrum and thermal properties from given force constants (6 atoms): 2 s on 4 vCPUs (AMD EPYC).", "phonopy, phonon density of states from given force constants (6 atoms): 2 s on 4 vCPUs (AMD EPYC).", "Together these used 6.9 vCPU-hours."]}}